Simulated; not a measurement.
{"series": "Groups on a site of Se, in monolayer SnSe", "what_changes": "what is put in", "about": "These values are gathered from the members' own records, and the series may have further members that aren't given here. A pair of members is compared in the methods that have both. The methods disagree on it if two put it in opposite orders, each by more than any stated margin, and it's otherwise too close to tell if one is within that margin. Signs are counted likewise. A percentage is null where the mean size is within the margin. Agreement between methods doesn't show that they're right.", "quantities": [{"quantity": "the neutral defect's formation energy, with every element from its own phase, in eV", "methods_and_checks": ["Plane-wave DFT, of single defects or pairs in free-standing monolayers, in cells of 72 to 252 sites at Γ, with no spin–orbit coupling. Each charge's lowest shape and spin was searched for, and charged cells are corrected to a lone defect. HSE06, r²SCAN+rVV10 and rev-vdW-DF2 are relaxed on their own lattices. The screened hybrid, whose exact exchange follows the sheet's screening, is a single point on HSE06's structure. X_Y is X on a site of Y, v a vacancy, ad an adatom and i an interstitial. The levels missed their lab check, by about 15% of the gap against 12 that were measured on substrates, and ordered those no better than chance. HSE06's type of doping was right in 24 of 26 cases. No formation energy was checked against a measurement."], "members": [{"member": "CH_Se", "note": "In rev-vdW-DF2 a carrier spreads over the cell, unlike in HSE06.", "HSE06": 3.48, "r²SCAN+rVV10": 3.25, "rev-vdW-DF2": 3.23}, {"member": "NH_Se", "HSE06": 1.13, "r²SCAN+rVV10": 0.8, "rev-vdW-DF2": 0.89}, {"member": "OH_Se", "note": "In rev-vdW-DF2 a carrier spreads over the cell, unlike in HSE06.", "HSE06": -0.55, "r²SCAN+rVV10": -0.84, "rev-vdW-DF2": -0.97}, {"member": "O₂_Se", "HSE06": -2.39, "r²SCAN+rVV10": -3.04}], "agreement": {"margin": 0.1, "all methods": {"on_each_member's_sign": {"agree": 4, "disagree": 0}, "on_each_pair's_order": {"agree": 6, "disagree": 0}}, "r²SCAN+rVV10 against HSE06": {"on_each_member's_sign": {"agree": 4, "disagree": 0}, "on_each_pair's_order": {"agree": 6, "disagree": 0}, "mean_difference": -0.375, "mean_absolute_difference_as_percent_of_the_mean_size": 19.9, "mean_absolute_difference_in_changes_between_members_as_percent_of_their_mean_size": 6.7}, "rev-vdW-DF2 against HSE06": {"on_each_member's_sign": {"agree": 3, "disagree": 0}, "on_each_pair's_order": {"agree": 3, "disagree": 0}, "mean_difference": -0.303, "mean_absolute_difference_as_percent_of_the_mean_size": 17.6, "mean_absolute_difference_in_changes_between_members_as_percent_of_their_mean_size": 4.5}}}, {"quantity": "the (+1/0) level, in eV above the middle of each method's own gap", "methods_and_checks": ["Plane-wave DFT, of single defects or pairs in free-standing monolayers, in cells of 72 to 252 sites at Γ, with no spin–orbit coupling. Each charge's lowest shape and spin was searched for, and charged cells are corrected to a lone defect. HSE06, r²SCAN+rVV10 and rev-vdW-DF2 are relaxed on their own lattices. The screened hybrid, whose exact exchange follows the sheet's screening, is a single point on HSE06's structure. X_Y is X on a site of Y, v a vacancy, ad an adatom and i an interstitial. The levels missed their lab check, by about 15% of the gap against 12 that were measured on substrates, and ordered those no better than chance. HSE06's type of doping was right in 24 of 26 cases. No formation energy was checked against a measurement."], "members": [{"member": "CH_Se", "note": "HSE06's gap is 1.60 eV. In rev-vdW-DF2 a carrier spreads over the cell, unlike in HSE06.", "HSE06": -0.45, "screened hybrid": -0.55, "r²SCAN+rVV10": -0.65, "rev-vdW-DF2": -0.63}, {"member": "NH_Se", "note": "HSE06's gap is 1.60 eV. At the charge +1 the carrier is lower when spread over the cell in HSE06, where a higher state that holds it is counted. In HSE06 the charge +1 is never the lowest (negative U).", "HSE06": -1.17, "screened hybrid": -1.22}, {"member": "OH_Se", "note": "HSE06's gap is 1.60 eV. In rev-vdW-DF2 a carrier spreads over the cell, unlike in HSE06. In HSE06 the charge 0 is never the lowest (negative U).", "HSE06": 0.39, "screened hybrid": 0.31, "r²SCAN+rVV10": 0.27, "rev-vdW-DF2": 0.2}, {"member": "O₂_Se", "note": "No such level was found in or near the gap, though a (+2/0) level was."}], "agreement": {"margin": 0.1, "all methods": {"on_each_member's_sign": {"agree": 3, "disagree": 0}, "on_each_pair's_order": {"agree": 3, "disagree": 0}}, "screened hybrid against HSE06": {"on_each_member's_sign": {"agree": 3, "disagree": 0}, "on_each_pair's_order": {"agree": 3, "disagree": 0}, "mean_difference": -0.0767, "mean_absolute_difference_as_percent_of_the_mean_size": 11.4, "mean_absolute_difference_in_changes_between_members_as_percent_of_their_mean_size": 3.2}, "r²SCAN+rVV10 against HSE06": {"on_each_member's_sign": {"agree": 2, "disagree": 0}, "on_each_pair's_order": {"agree": 1, "disagree": 0}, "mean_difference": -0.16, "mean_absolute_difference_as_percent_of_the_mean_size": 38.1, "mean_absolute_difference_in_changes_between_members_as_percent_of_their_mean_size": 9.5}, "rev-vdW-DF2 against HSE06": {"on_each_member's_sign": {"agree": 2, "disagree": 0}, "on_each_pair's_order": {"agree": 1, "disagree": 0}, "mean_difference": -0.185, "mean_absolute_difference_as_percent_of_the_mean_size": 44.0, "mean_absolute_difference_in_changes_between_members_as_percent_of_their_mean_size": 1.2}}}, {"quantity": "the (0/-1) level, in eV above the middle of each method's own gap", "methods_and_checks": ["Plane-wave DFT, of single defects or pairs in free-standing monolayers, in cells of 72 to 252 sites at Γ, with no spin–orbit coupling. Each charge's lowest shape and spin was searched for, and charged cells are corrected to a lone defect. HSE06, r²SCAN+rVV10 and rev-vdW-DF2 are relaxed on their own lattices. The screened hybrid, whose exact exchange follows the sheet's screening, is a single point on HSE06's structure. X_Y is X on a site of Y, v a vacancy, ad an adatom and i an interstitial. The levels missed their lab check, by about 15% of the gap against 12 that were measured on substrates, and ordered those no better than chance. HSE06's type of doping was right in 24 of 26 cases. No formation energy was checked against a measurement."], "members": [{"member": "CH_Se", "note": "HSE06's gap is 1.60 eV. In rev-vdW-DF2 a carrier spreads over the cell, unlike in HSE06.", "HSE06": -0.35, "screened hybrid": -0.36, "r²SCAN+rVV10": -0.3}, {"member": "NH_Se", "note": "HSE06's gap is 1.60 eV. In HSE06 and the screened hybrid the perfect sheet's own level for trapped electrons is deeper than this one or within 0.2 eV of it, so in this step the defect holds them little better, if at all. At the charge -1 the carrier is lower when spread over the cell in HSE06 and r²SCAN+rVV10, where a higher state that holds it is counted. In HSE06 the charge -1 is never the lowest (negative U).", "HSE06": 0.99, "screened hybrid": 0.96, "r²SCAN+rVV10": 0.94}, {"member": "OH_Se", "note": "HSE06's gap is 1.60 eV. In rev-vdW-DF2 a carrier spreads over the cell, unlike in HSE06. At the charge -1, r²SCAN+rVV10 has another shape or spin than HSE06, and rev-vdW-DF2 starts from that. In that shape the group has parted. In HSE06 the charge 0 is never the lowest (negative U).", "HSE06": 0.14, "screened hybrid": 0.23}, {"member": "O₂_Se", "note": "HSE06's gap is 1.60 eV. In HSE06 the charge -1 is never the lowest (negative U).", "HSE06": 0.21, "screened hybrid": 0.08, "r²SCAN+rVV10": 0.06}]}]}